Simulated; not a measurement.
{"formula": "Ca2MgSbAs", "space_group": "Cmc2_1", "property": "effective masses", "method": {"name": "r²SCAN+rVV10 without spin–orbit coupling or phonons, as the bare bands' conductivity masses, averaged over each edge's carriers at 300 K", "program": "The DFT code and BoltzTraP2 26.3.1", "known_error": "In our tests against HSE06 with spin–orbit coupling, r²SCAN's mean masses were 8% off for the electrons of 12 semiconductors and 13% off for the holes of nine, which were mostly too light."}, "notes": ["A carrier's mass is the harmonic mean over directions.", "The distance to the next band is the least at one k-point, among the states within 0.1 eV of the edge.", "Spin–orbit coupling on its heavy atoms can change the masses markedly.", "Coordinates of k are in the reciprocal axes of the conventional cell.", "The remaining notes are on the crystal's structure and ground state.", "The gap in r²SCAN+rVV10 is typically 20 to 30% too narrow, by our tests.", "With spin–orbit coupling a gap in r²SCAN+rVV10 is usually too narrow, so it needn't be nearer the real one than the gap without."], "structure": {"cell": {"a": 4.403, "b": 16.458, "c": 7.62}, "sites": [["Ca", "4a", 0, 0.0389, 0], ["Ca", "4a", 0, 0.2107, 0.368], ["Mg", "4a", 0, 0.4003, 0.1655], ["Sb", "4a", 0, 0.4319, 0.7937], ["As", "4a", 0, 0.1758, 0.7544]], "relaxed_in": "r²SCAN+rVV10", "starting_structure": "a calculated one from the Open Quantum Materials Database"}, "values": {"electron_mass_mₑ": 0.35, "electron_masses_by_direction_mₑ": {"along a": 0.15, "along c": 1.0, "along b": 1.1}, "electron_density_of_states_mass_mₑ": 0.54, "effective_density_of_conduction_states_at_300_K_per_cm3": 9.9e+18, "conduction_bottom_at": "zone-boundary point k = (0, 1, 0)", "distance_to_the_next_conduction_band_eV": 0.75, "hole_mass_mₑ": 1.0, "hole_masses_by_direction_mₑ": {"along a": 0.65, "along b": 1.1, "along c": 1.9}, "hole_density_of_states_mass_mₑ": 1.4, "effective_density_of_valence_states_at_300_K_per_cm3": 4.1e+19, "valence_top_at": "Γ", "distance_to_the_next_valence_band_eV": 0.01}, "ground_state": {"method": "r²SCAN+rVV10", "program": "dft", "energy_above_hull_meV_per_atom": 11, "magnetic_order": "none"}, "run_times": {"this_property": ["r²SCAN+rVV10 single point with band energies (10 atoms, 45 k-points, bands at 45 k-points): 19 s on 4 vCPUs (AMD EPYC).", "r²SCAN+rVV10 single point with band energies, 5 runs (10 atoms, 45 k-points): from 17 s (bands at 257 k-points) to 25 s (bands at 320 k-points) on 16 vCPUs (AMD EPYC), summing to 1.8 min.", "BoltzTraP2, band interpolation and Boltzmann transport (10 atoms, 6 bands, 696 irreducible k-points): 22 s on 4 vCPUs (AMD EPYC).", "Together these used 31 vCPU-minutes."]}}